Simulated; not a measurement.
{"formula": "In2Nb3Cl9", "space_group": "C2/m", "property": "relaxed structure and formation energy", "method": {"name": "r²SCAN", "program": "dft", "known_error": "On oxides and halides in our tests, it missed measured formation enthalpies by 0.07 eV per atom and volumes by 1% on average. Its competing phases and elements may have used one too. Put on one zero, their energies agreed within 0.13 meV per atom in nine of ten, but about one magnetic run in fifty ended in another state."}, "notes": ["The hull is built from a list of measured and predicted phases of these elements, in the same method. Most of those were relaxed by a learned potential and then loosely by DFT, which in a few left the potential's cell as it was.", "In our tests the cohesive energies of 22 transition metals missed by 0.4 eV per atom on average, and a compound carries its elements' errors in proportion.", "A label such as Nb1 counts that element's sites, in the structure's order.", "The formation energy is relative to tetragonal In, bcc Nb and Cl₂ molecules.", "Our list of phases has no other structure of this formula, so none was compared."], "structure": {"cell": {"a": 11.294, "b": 15.105, "c": 9.608, "beta": 116.26}, "sites": [["In", "8j", 0.1059, 0.1488, 0.3429], ["Nb", "4i", 0.3959, 0, 0.1322], ["Nb", "8j", 0.1239, 0.4038, 0.1416], ["Cl", "4g", 0, 0.2718, 0], ["Cl", "4i", 0.2031, 0, 0.6658], ["Cl", "4i", 0.264, 0, 0.2973], ["Cl", "8j", 0.025, 0.3859, 0.3223], ["Cl", "8j", 0.2178, 0.2198, 0.6747], ["Cl", "8j", 0.2324, 0.1145, 0.988]], "relaxed_in": "r²SCAN", "before_relaxation": {"source": "a calculated one from the Materials Cloud three-dimensional crystals database, as copied in the data set Massive Atomic Diversity", "space_group": "C2/m", "cell": {"a": 10.591, "b": 15.55, "c": 9.484, "beta": 116.88}, "sites": [["In", "8j", 0.1031, 0.1552, 0.3345], ["Nb", "4i", 0.3906, 0, 0.1332], ["Nb", "8j", 0.1329, 0.4069, 0.1441], ["Cl", "4g", 0, 0.2803, 0], ["Cl", "4i", 0.1834, 0, 0.6608], ["Cl", "4i", 0.2531, 0, 0.2967], ["Cl", "8j", 0.0283, 0.3895, 0.3246], ["Cl", "8j", 0.1996, 0.2111, 0.6727], ["Cl", "8j", 0.216, 0.1103, 0.9866]]}}, "values": {"formation_energy_eV_per_atom": -1.404, "energy_above_hull_meV_per_atom": 0, "cohesive_energy_eV_per_atom": 3.96, "band_gap_eV": 1.07, "gap_is_direct": false, "least_direct_gap_eV": 1.08, "density_g_per_cm3": 3.74, "volume_Å3_per_atom": 26.25, "magnetic_order": "none", "dimensions_of_bonding": 3, "is_polar": false, "nearest_neighbours_Å": {"Nb–Cl": 2.46, "In–Cl": 2.87}, "neighbours": {"In": "3 Cl (1 at 2.87, 1 at 3.02 and 1 at 3.06 Å) [InCl₃, with angles of 81, 92 and 114°; 2 more Cl at 3.50 to 3.59 Å]", "Nb1 and Nb2": "5 Cl at 2.46 to 2.65 Å and 4 Nb at 2.91 to 2.93 Å", "Cl1, Cl2, Cl4 and Cl6": "2 Nb at 2.46 to 2.48 Å (72 to 73° apart)", "Cl3 and Cl5": "1 Nb at 2.61 to 2.65 Å and 2 In at 2.87 to 3.06 Å"}, "lowest_mixture_of_other_formulas": [{"formula": "Nb3Cl8", "space_group": "P-3m1", "share_of_atoms": 0.786, "formation_energy_eV_per_atom": -1.587, "structure_is_from": "the Materials Project"}, {"formula": "InCl", "space_group": "P2_13", "share_of_atoms": 0.143, "formation_energy_eV_per_atom": -0.98, "structure_is_from": "the Materials Project"}, {"formula": "In", "share_of_atoms": 0.071}], "energy_above_that_mixture_meV_per_atom": -18}, "notes_on_the_results": {"notes": ["DFT reaches this structure both by itself and after a learned potential has taken the relaxation's first steps. No distortion of lower symmetry was looked for, except any that an order of spins or orbitals brings, so the crystal may be unstable against one.", "Through its 3 Cl, In shares an edge with 1 In, and corners with 1 In (In–Cl–In 96°) and 3 Nb. Through its 5 Cl, each Nb shares corners with 2 In and 4 Nb (Nb–Cl–Nb 72 to 73°).", "No lower state came from starting with parallel or opposed spins.", "The band gap is indirect, from Γ to a point near k = (0.35, 1, −0.22). The least direct gap lies at Γ. Here k is in the reciprocal axes of the conventional cell.", "At its size, the gap in r²SCAN is typically 20 to 40% too narrow, by our tests, and can be under half the real one."]}, "run_times": {"relaxation_and_ground_state": ["The learned potential PET-MAD, first guess at the structure, which DFT may not use (28 atoms): 22 s on 4 vCPUs (AMD EPYC).", "r²SCAN single point, 3 runs (28 atoms, spin-polarised): from 15 s (18 k-points) to 30 s (12 k-points, light settings) on 16 vCPUs, summing to 60 s.", "r²SCAN single point (28 atoms, 12 k-points, light settings): 18 s on 4 vCPUs (AMD EPYC).", "r²SCAN relaxation, 4 runs (28 atoms): from 13 s (12 k-points, 5 steps) to 34 s (18 k-points, 8 steps) on 16 vCPUs (AMD EPYC), summing to 84 s.", "r²SCAN single point with band energies, 2 runs (28 atoms, 18 k-points): 15 s (bands at 25 k-points) and 20 s (bands at 45 k-points) on 16 vCPUs (AMD EPYC).", "Together these used 50 vCPU-minutes."]}}